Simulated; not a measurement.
{"formula": "AuPF6", "space_group": "Fm-3m", "property": "refractive index and optical absorption", "method": {"name": "r²SCAN with spin–orbit coupling, by independent particles, with the shift that would give HSE06's gap without the coupling, and without excitons, local fields or phonons", "program": "dft", "known_error": "In our tests it missed 15 measured gaps of compounds of Tl, Pb or Bi by 0.4 eV on average, mostly too low, and eight refractive indices were 4% too high."}, "notes": ["Each transition is smeared by 0.1 eV, which limits how well an onset is placed.", "The onsets share the error of HSE06's gap. In our tests on 150 semiconductors to which it gave 1 to 4 eV, HSE06 missed the measured gap by 0.3 eV on average, and was up to about 1 eV too narrow in ionic ones.", "The remaining notes are on the crystal's structure and ground state.", "In our tests on compounds of Rh, Ir, Pd, Pt or Au with oxygen or a halogen, the gap in r²SCAN was typically 30 to 50% narrower than HSE06's, which may itself be too wide.", "With spin–orbit coupling a gap in r²SCAN is usually too narrow, so it needn't be nearer the real one than the gap without."], "caution": "Some of these results are doubtful; see the notes after them.", "structure": {"cell": {"a": 8.264}, "sites": [["Au", "4a", 0, 0, 0], ["P", "4b", 0.5, 0.5, 0.5], ["F", "24e", 0.3042, 0, 0]], "relaxed_in": "r²SCAN", "starting_structure": "a calculated one from the Alexandria database"}, "values": {"refractive_index_at_long_wavelengths": 1.4, "electronic_permittivity": 1.96, "refractive_index_at_589_nm": 1.41, "abbe_number": 46, "onset_of_direct_absorption_at_1_per_μm_eV": 3.7, "onset_above_band_gap_eV": 0.69, "onset_of_direct_absorption_at_10_per_μm_eV": 7.64, "direct_absorption_at_589_nm_per_μm": 0, "efficiency_of_an_ideal_solar_cell_0.5_μm_thick_by_direct_absorption_percent": 1.4}, "ground_state": {"method": "r²SCAN", "program": "dft", "energy_above_hull_meV_per_atom": 159, "magnetic_order": "none"}, "notes_on_the_results": {"notes": ["Every transition is moved up by 1.55 eV, which without the coupling would make the least direct gap 3.43 eV, as in HSE06. The coupling narrows r²SCAN's least direct gap by 0.41 eV, to 1.47 eV, which the shift makes 3.02 eV. It narrows r²SCAN's band gap by 0.42 eV, and the same change turns the 3.43 eV in HSE06 into 3.01 eV.", "Direct absorption that is under 1 per μm, but can still matter in a thick piece, begins at the least direct gap of 3.02 eV.", "Up to 10 eV, the mean ε₂, smoothed by 0.1 eV, has peaks of 0.16 at 4.3 eV and 1.0 at 8.3 eV.", "Sunlight (AM1.5G) offers 1.8 mA/cm² above the band gap of 3.01 eV, of which a film 500 nm thick on a mirror, with no reflection at its front, absorbs 0.6. With only the radiative loss of a perfect absorber with that gap, a film's efficiency would be 1.4%. That is as uncertain as the absorption near the edge.", "Without the coupling, by the same functional and shift, absorption would reach 1 per μm at 4.14 eV, which is 0.71 eV above its band gap of 3.43 eV; the index at 589 nm would be 1.40; the Abbe number would be 56.8; a film's efficiency would be 0.3%.", "The shift exceeds the unshifted direct gap with the coupling, so the strength of the absorption near the edge is uncertain."]}, "run_times": {"this_property": ["r²SCAN single point (8 atoms, 7×7×7 k-mesh): 6 s on 4 vCPUs (Intel Xeon).", "HSE06 single point (8 atoms, 4×4×4 k-mesh): 6 s on 16 vCPUs (Intel Xeon).", "r²SCAN+SOC single point with band energies (8 atoms, 4×4×4 k-mesh, with a search for the band edges over many further k-points): 7 s on 16 vCPUs (Intel Xeon).", "r²SCAN+SOC single point with independent-particle optics (8 atoms, 5×5×5 k-mesh, 30×30×30 k-mesh for the optics, 124 bands): 3.5 min on 16 vCPUs (Intel Xeon).", "r²SCAN single point with independent-particle optics (8 atoms, 5×5×5 k-mesh, 30×30×30 k-mesh for the optics, 62 bands): 22 s on 16 vCPUs (Intel Xeon).", "r²SCAN single point with independent-particle optics (8 atoms, 5×5×5 k-mesh, 62 bands, k·p interpolation between the k-points): 18 s on 4 vCPUs (Intel Xeon).", "Together these used 66 vCPU-minutes."]}}